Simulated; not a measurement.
{"formula": "K2PtCl4F2", "space_group": "I4/mmm", "property": "effective masses", "method": {"name": "r²SCAN without spin–orbit coupling or phonons, as the bare bands' conductivity masses, averaged over each edge's carriers at 300 K", "program": "The DFT code and BoltzTraP2 26.3.1"}, "notes": ["A carrier's mass is the harmonic mean over directions.", "The distance to the next band is the least at one k-point, among the states within 0.1 eV of the edge.", "Spin–orbit coupling on its heavy atoms can change the masses markedly.", "Coordinates of k are in the reciprocal axes of the conventional cell.", "The remaining notes are on the crystal's structure and ground state.", "In our tests on compounds of Rh, Ir, Pd, Pt or Au with oxygen or a halogen, the gap in r²SCAN was typically 30 to 50% narrower than HSE06's, which may itself be too wide.", "With spin–orbit coupling a gap in r²SCAN is usually too narrow, so it needn't be nearer the real one than the gap without."], "caution": "Some of these results are doubtful; see the notes after them.", "structure": {"cell": {"a": 6.786, "c": 9.093}, "sites": [["K", "4d", 0, 0.5, 0.25], ["Pt", "2a", 0, 0, 0], ["Cl", "8h", 0.2416, 0.2416, 0], ["F", "4e", 0, 0, 0.2156]], "relaxed_in": "r²SCAN", "starting_structure": "a calculated one from the Alexandria database"}, "values": {"electron_mass_mₑ": 0.94, "electron_masses_by_direction_mₑ": {"in the ab plane": 0.65, "along c": 8.7}, "electron_density_of_states_mass_mₑ": 2.0, "effective_density_of_conduction_states_at_300_K_per_cm3": 7.1e+19, "conduction_bottom_at": "zone-boundary point k = (0.5, 0.5, 0)", "distance_to_the_next_conduction_band_eV": 1.01, "hole_mass_mₑ": 3.7, "hole_masses_by_direction_mₑ": {"in the ab plane": 5.6, "along c": 2.3}, "hole_density_of_states_mass_mₑ": 8.4, "effective_density_of_valence_states_at_300_K_per_cm3": 6.1e+20, "valence_top_at": "zone-boundary point k = (0.5, 0.5, 0)", "distance_to_the_next_valence_band_eV": 0.0}, "ground_state": {"method": "r²SCAN", "program": "dft", "energy_above_hull_meV_per_atom": 35, "magnetic_order": "none"}, "notes_on_the_results": {"on_the_method": {"known_error": "We have no test on bands as narrow as its holes', whose masses depend strongly on the functional, and whose real carriers often hop as small polarons."}}, "run_times": {"this_property": ["r²SCAN single point with band energies (9 atoms, 75 k-points, bands at 40 k-points): 17 s on 4 vCPUs (Intel Xeon).", "r²SCAN single point with band energies, 4 runs (9 atoms, 75 k-points): from 16 s (bands at 223 k-points) to 21 s (bands at 320 k-points) on 16 vCPUs (Intel Xeon), summing to 71 s.", "BoltzTraP2, band interpolation and Boltzmann transport (9 atoms, 4 bands, 481 irreducible k-points): 5 s on 4 vCPUs (AMD EPYC).", "Together these used 20 vCPU-minutes."]}}